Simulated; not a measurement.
{"formula": "HfGeO4", "space_group": "I4_1/a", "property": "relaxed structure and ground state", "method": {"name": "revPBE+D3", "program": "dft", "in_general": "The crystal is relaxed with density functional theory in a plane-wave PAW code, using revPBE+D3, with spin. That is revPBE, a GGA functional, with the D3(BJ) correction for dispersion forces. DFT starts from a learned potential's guess (PET-MAD or PET-OMat) where that lies near the starting structure, and from the starting structure too where the guess goes far. A few collinear magnetic orders are tried wherever a moment survives, and the relaxation keeps the starting symmetry unless such an order lowers it. All this is at 0 K, for perfectly ordered crystals, without zero-point energy, spin–orbit coupling or a Hubbard U."}, "structure": {"origin_choice": 2, "cell": {"a": 4.882, "c": 10.567}, "sites": [["Hf", "4a", 0, 0.25, 0.125], ["Ge", "4b", 0, 0.25, 0.625], ["O", "16f", 0.1744, 0.0185, 0.2925]], "relaxed_in": "revPBE+D3", "starting_structure": "a measured one from the Crystallography Open Database", "before_relaxation": {"space_group": "I4_1/a", "origin_choice": 2, "cell": {"a": 4.862, "c": 10.497}, "sites": [["Hf", "4a", 0, 0.25, 0.125], ["Ge", "4b", 0, 0.25, 0.625], ["O", "16f", 0.1739, 0.0178, 0.2919]]}}, "values": {"volume_Å3_per_atom": 10.49, "density_g_per_cm3": 8.31, "formation_energy_eV_per_atom": -2.538, "band_gap_eV": 4.23, "least_direct_gap_eV": 4.25, "magnetic_order": "none"}, "measured": ["Measured at an unlisted temperature: a = 4.862 Å and c = 10.497 Å (Ennaciri et al., Journal of the Less Common Metals, 1986; COD 1001684). The relaxed volume is 1.5% larger. In the measured cell, the relaxed fractional coordinates put every atom within 0.01 Å of its measured place."], "notes_on_the_results": {"notes": ["Relaxed HfGeO₄: space group I4_1/a, 12 atoms in the primitive cell, 10.49 Å³ per atom, 8.31 g/cm³", "Neighbours: Hf has 8 O (4 at 2.14 and 4 at 2.27 Å) [HfO₈ triangular dodecahedron]. Ge has 4 O at 1.79 Å [GeO₄ tetrahedron, angles 104 to 122°]. O has 1 Ge at 1.79 Å and 2 Hf at 2.14 and 2.27 Å. The shortest Hf–Ge distance is 3.45 Å, Hf–Hf 3.60 Å and Ge–Ge 3.60 Å.", "Formation energy: −2.538 eV per atom, from hcp Hf (space group P6_3/mmc), Ge (space group Fd-3m) and O₂ molecules.", "Magnetism: no moments survive from a start with parallel spins.", "Band gap (revPBE+D3): 4.23 eV, indirect, from Γ to a point near k = (0.58, 0.13, 0). The least direct gap is 4.25 eV, at Γ. Here k is in the reciprocal axes of the conventional cell."]}, "run_times": {"this_calculation": ["revPBE+D3 single point, 2 runs (12 atoms): 7 s (75 k-points, spin-polarised) and 8 s (288 k-points) on 4 vCPUs (AMD EPYC).", "revPBE+D3 relaxation (12 atoms, 75 k-points, 6 steps): 8 s on 4 vCPUs (AMD EPYC).", "revPBE+D3 single point with band energies, 3 runs (12 atoms, 75 k-points): from 4 s (bands at 18 k-points) to 8 s (bands at 80 k-points) on 4 vCPUs (AMD EPYC), summing to 19 s.", "s-dftd3, D3 dispersion energies at several volumes (12 atoms): 1 s on 4 vCPUs (AMD EPYC).", "Together these used 2.9 vCPU-minutes."]}}